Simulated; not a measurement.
{"formula": "Sr2VN3", "space_group": "Cmcm", "property": "spin–orbit splittings at the band edges", "method": {"name": "r²SCAN with spin–orbit coupling", "program": "dft", "known_error": "In our tests on 11 semiconductors with no atom heavier than tellurium, r²SCAN's split-off energies were typically 5% under the measured ones (in Carrier and Wei, arXiv:cond-mat/0403409), while its gaps are usually too narrow, and its spin splittings have had only one test against measurement (Sakano et al., arXiv:1205.3005)."}, "notes": ["The bands, and so the gap, were made self-consistent with spin–orbit coupling, with no atom moved.", "The crystal has an inversion, which with time reversal keeps every level twofold, so no band's spins are split.", "Coordinates of k are in the reciprocal axes of the conventional cell.", "The remaining notes are on the crystal's structure and ground state.", "The gap in r²SCAN is typically 20 to 30% too narrow, by our tests."], "structure": {"cell": {"a": 11.397, "b": 6.269, "c": 5.662}, "sites": [["Sr", "8g", 0.15, 0.2712, 0.25], ["V", "4c", 0, 0.8166, 0.25], ["N", "4a", 0, 0, 0], ["N", "8g", 0.1337, 0.6712, 0.25]], "relaxed_in": "r²SCAN", "starting_structure": "a guess, made by putting other elements into a known structure and scaling its cell"}, "values": {"r²SCAN_gap_without_the_coupling_eV": 1.13, "r²SCAN_gap_with_the_coupling_eV": 1.13, "valence_top_at": "near k = (0, 0.35, 0.15)", "conduction_bottom_at": "zone-boundary point k = (1, 0, 0)", "valence_spin_splitting_meV": 0, "valence_spin_splitting_coefficient_α_eV_Å": 0, "conduction_spin_splitting_meV": 0, "conduction_spin_splitting_coefficient_α_eV_Å": 0}, "ground_state": {"method": "r²SCAN", "program": "dft", "energy_above_hull_meV_per_atom": 84, "magnetic_order": "none"}, "notes_on_the_results": {"notes": ["Without the coupling, neither edge is a threefold level that lies clear of the other bands, so no split-off energy is given.", "The remaining notes are on the crystal's structure and ground state.", "The crystal's relaxation began in space group Cmc2_1 with 12 atoms in the primitive cell, and ended within 0.03 Å of the higher symmetry of space group Cmcm.", "The crystal lies 84 meV per atom above another structure of this formula, one from the Materials Project in space group C2/c."]}, "run_times": {"this_property": ["r²SCAN+SOC single point with band energies (12 atoms, 48 k-points, with a search for the band edges over many further k-points): 12 s on 16 vCPUs (AMD EPYC)."]}}